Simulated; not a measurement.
{"formula": "ScAg2Bi", "space_group": "P4/mmm", "property": "plasma frequency and Fermi velocity", "method": {"name": "r²SCAN", "program": "The DFT code and BoltzTraP2 26.3.1", "known_error": "In our tests on 28 metals, its plasma frequencies missed the measured ones by 13% in the median and were mostly too high, most of all in the magnets Fe and FeSn, at 1.7 and 2.6 times the measured."}, "notes": ["BoltzTraP2 interpolated the bands from 546 irreducible k-points. The sums over the Fermi surface are at 300 K, without spin–orbit coupling. The plasma frequency is Drude's, unscreened. All electrons are taken to have one mean free path λ, which isn't calculated. Correlations that make electrons heavier are left out."], "structure": {"cell": {"a": 4.183, "c": 4.855}, "sites": [["Sc", "1a", 0, 0, 0], ["Ag", "2e", 0, 0.5, 0.5], ["Bi", "1c", 0.5, 0.5, 0]], "relaxed_in": "r²SCAN", "starting_structure": "a calculated one from the Alexandria database"}, "values": {"plasma_frequency_eV": 4.07, "rms_fermi_velocity_1e5_m_per_s": 6.86, "resistivity_times_mean_free_path_1e-16_ohm_m2": 21.6, "lowest_plasma_frequency_eV": 3.05, "highest_plasma_frequency_eV": 4.49, "resistivity_times_mean_free_path_along_best_axis_1e-16_ohm_m2": 18.4, "resistivity_times_mean_free_path_along_worst_axis_1e-16_ohm_m2": 33.2}, "ground_state": {"method": "r²SCAN", "program": "dft", "energy_above_hull_meV_per_atom": 154, "magnetic_order": "none"}, "notes_on_the_results": {"notes": ["The plasma frequency is 4.49 eV in the ab plane and 3.05 along c, with a root mean square of 4.07. On their own k-mesh, these sums have 0.29 states per eV and atom at the Fermi level.", "The resistivity times λ is 18.4 × 10⁻¹⁶ Ω m² in the ab plane and 33.2 along c, with a harmonic mean of 21.6."]}, "run_times": {"this_property": ["r²SCAN single point with band energies, 5 runs (4 atoms, 490 k-points): from 6 s (bands at 100 k-points) to 23 s (bands at 320 k-points) on 4 vCPUs, summing to 77 s.", "BoltzTraP2, band interpolation and Boltzmann transport, 3 runs (4 atoms, 5 bands): from 10 s (546 irreducible k-points) to 12 s (100 irreducible k-points) on 4 vCPUs (AMD EPYC), summing to 33 s.", "Together these used 7.3 vCPU-minutes."]}}